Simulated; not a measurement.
{"formula": "LiNpF4", "space_group": "C2/c", "property": "magnetic ground state among collinear orders", "method": {"name": "r²SCAN+U (U = 1 eV on Np)", "program": "dft", "known_error": "Our tests don't give its error for the magnetic order of a compound of Np or Pu, and it can choose the wrong order, or give one to a crystal that really has none."}, "notes": ["The moments are spins alone, and a site's is that within a sphere whose radius is about 0.4 of its atom's shortest bond.", "The values with spin–orbit coupling rest on a further run, with no atom moved and the spins started along c. All the others leave it out. A small change in an actinide's spin doesn't show that the coupling matters little.", "The moments on neptunium are the spins alone, without the orbital moment, which opposes the spin and is usually as large or larger. The real moments on neptunium, and their order, may be quite different, or they may vanish.", "With spin–orbit coupling a gap in r²SCAN+U is usually too narrow, so it needn't be nearer the real one than the gap without."], "caution": "Some of these results are doubtful; see the notes after them.", "structure": {"cell": {"a": 7.437, "b": 11.539, "c": 5.239, "beta": 134.07}, "sites": [["Li", "4e", 0, 0.1215, 0.25], ["Np", "4e", 0, 0.6257, 0.25], ["F", "8f", 0.153, 0.2063, 0.1337], ["F", "8f", 0.2275, 0.4557, 0.3223]], "relaxed_in": "r²SCAN+U (U = 1 eV on Np)", "starting_structure": "a calculated one from the Alexandria database"}, "values": {"magnetic_order": "antiferromagnetic", "kind_of_order_is_decided_in_this_method": true, "net_moment_μB_per_formula_unit": 0.0, "site_moments_μB": {"Np": [3.5, -3.5]}, "with_spin_orbit": {"sizes_of_spin_moments_μB": {"Np": 3.38}}, "without_it_on_the_same_k_points": {"sizes_of_spin_moments_μB": {"Np": 3.5}}, "list_of_orders": [{"order": "the ground state's order (spins opposed in all of the Np–Np pairs at 3.92 Å, none at 5.24 Å and none at 6.87 Å)", "energy_meV_per_magnetic_atom": -3.5}, {"order": "spins opposed in 3/4 of the Np–Np pairs at 3.92 Å, none at 5.24 Å and half at 6.87 Å", "energy_meV_per_magnetic_atom": -3.1}, {"order": "spins opposed in half of the Np–Np pairs at 3.92 Å, none at 5.24 Å and all at 6.87 Å", "energy_meV_per_magnetic_atom": -2.7}, {"order": "spins opposed in 3/4 of the Np–Np pairs at 3.92 Å, all at 5.24 Å and half at 6.87 Å", "energy_meV_per_magnetic_atom": -2.1}, {"order": "parallel spins", "energy_meV_per_magnetic_atom": 0}]}, "ground_state": {"method": "r²SCAN+U", "program": "dft", "energy_above_hull_meV_per_atom": 55}, "notes_on_the_results": {"notes": ["By their coarse meshes of k-points, the list's energies can be several meV off.", "Spins are opposed in all of the Np–Np pairs at 3.91 Å and in none at 5.24 Å. The spins form alternating (010) layers, 2.9 Å apart.", "This is the lowest state found from ten collinear starts. The list's distances and energies, per Np, are from rougher runs with fewer k-points, on the structure relaxed from parallel spins. With the two compared states relaxed and with the full k-points, this state lies 3.5 meV per Np below parallel spins. The list leaves out further states, from −1.8 up.", "The electrons with a U may settle in several states, and this is the lowest that a search found in this cell. An order of f orbitals can distort a crystal far more here than it really does."]}}